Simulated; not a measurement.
{"formula": "Ag2HfF6", "space_group": "P2_1/c", "property": "Bader charges", "method": {"name": "r²SCAN, with Bader's analysis of the density", "program": "our DFT code", "known_error": "In our tests on over 100 crystals, our DFT code's and VASP's mean charges of an element differed by 0.01 e in the median, and by about 0.3 e at most, in perchlorates, where our DFT code's match a calculation with all the electrons."}, "notes": ["A Bader charge is not an oxidation state: in a salt it's usually smaller, and in an alloy it also counts how the atoms share the space.", "Our own script averages the atoms' charges, and gives any maximum of the density on a bond between two like atoms of a non-metal or metalloid to those atoms.", "The values leave out spin–orbit coupling.", "The remaining notes are on the crystal's structure and ground state.", "r²SCAN puts Cu's and Ag's filled d levels too high, so such a compound's gap is typically 1 to 2 eV too narrow, and can close."], "caution": "The crystal's structure or ground state is in some doubt; see the notes after the results.", "structure": {"cell": {"a": 5.906, "b": 6.04, "c": 9.675, "beta": 118.43}, "sites": [["Ag", "4e", 0.322, 0.0718, 0.7688], ["Hf", "2a", 0, 0, 0], ["F", "4e", 0.0385, 0.1036, 0.2067], ["F", "4e", 0.2427, 0.7478, 0.1069], ["F", "4e", 0.3122, 0.1788, 0.04]], "relaxed_in": "r²SCAN", "starting_structure": "a calculated one from the Open Quantum Materials Database"}, "values": {"mean_charges_e": {"Ag": 0.82, "Hf": 2.9, "F": -0.76}, "mean_basin_volumes_Å3": {"Ag": 20.4, "Hf": 9.7, "F": 15.4}}, "ground_state": {"method": "r²SCAN", "program": "our DFT code", "energy_above_hull_meV_per_atom": 74, "magnetic_order": "none"}, "notes_on_the_results": {"notes": ["The basins leave out 6% of the cell, where the density is under 0.001 electrons per bohr³.", "The remaining notes are on the crystal's structure and ground state.", "The crystal's relaxation moved far from the starting structure.", "The crystal lies 74 meV per atom above another structure of this formula, one built by analogy with a form of K₂HfF₆, in space group C2/c."]}, "run_times": {"this_property": ["Our DFT code, r²SCAN single point with Bader charges (18 atoms, 120 k-points): 15 s on 16 vCPUs (Intel Xeon)."]}}